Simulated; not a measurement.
{"series": "Ions by the loss of X from AlHX, in the gas", "what_changes": "the ligand X", "about": "These values are gathered from the members' own records, and the series may have further members that aren't given here. A pair of members is compared in the methods that have both. The methods disagree on it if two put it in opposite orders, each by more than any stated margin, and it's otherwise too close to tell if one is within that margin. Signs are counted likewise. A percentage is null where the mean size is within the margin. Agreement between methods doesn't show that they're right.", "quantities": [{"quantity": "the threshold at 0 K of dissociative attachment, with the electron on what is lost, in eV", "methods_and_checks": ["A threshold is the least energy that an electron has to bring for the parts at rest, with no barrier or resonance calculated, and a negative one means that the step gives out energy. Single points in PySCF, in a triple-zeta basis with diffuse functions (quadruple zeta for CCSD(T)), on ωB97X-D3(BJ) structures, with a shared spin–orbit shift and, unless the value is vertical, zero-point energy. A member may never have been made. Each ion has the lowest form that any start reached. Other isomers weren't searched for, and may lie lower. Thresholds of attachment aren't checked against measurements."], "members": [{"member": "e⁻ + AlCpH → AlH + Cp⁻ (X = Cp)", "ωB97M-V": 0.24, "PBE0-D3(BJ)": 0.56, "r²SCAN-D4": 0.7, "B2GP-PLYP-D3(BJ)": 0.32, "CCSD(T)": 0.27}, {"member": "e⁻ + AlH2 → AlH + H⁻ (X = H)", "ωB97M-V": 1.16, "PBE0-D3(BJ)": 1.52, "r²SCAN-D4": 1.63, "B2GP-PLYP-D3(BJ)": 1.54, "CCSD(T)": 1.31}, {"member": "e⁻ + AlHMe → AlH + CH3⁻ (X = Me)", "ωB97M-V": 1.79, "PBE0-D3(BJ)": 2.14, "r²SCAN-D4": 2.23, "B2GP-PLYP-D3(BJ)": 1.99, "CCSD(T)": 1.86}, {"member": "e⁻ + AlHEt → AlH + C2H5⁻ (X = Et)", "ωB97M-V": 1.83, "PBE0-D3(BJ)": 2.19, "r²SCAN-D4": 2.27, "B2GP-PLYP-D3(BJ)": 2.06, "CCSD(T)": 1.91}, {"member": "e⁻ + AlH(nPr) → AlH + nPr⁻ (X = nPr, propyl)", "ωB97M-V": 1.69, "PBE0-D3(BJ)": 2.02, "r²SCAN-D4": 2.08, "B2GP-PLYP-D3(BJ)": 1.89, "CCSD(T)": 1.74}, {"member": "e⁻ + AlH(iPr) → AlH + iPr⁻ (X = iPr, isopropyl)", "ωB97M-V": 1.67, "PBE0-D3(BJ)": 1.99, "r²SCAN-D4": 2.03, "B2GP-PLYP-D3(BJ)": 1.88, "CCSD(T)": 1.72}, {"member": "e⁻ + AlH(nBu) → AlH + nBu⁻ (X = nBu, butyl)", "ωB97M-V": 1.67, "PBE0-D3(BJ)": 2.05, "r²SCAN-D4": 2.1, "B2GP-PLYP-D3(BJ)": 1.88, "CCSD(T)": 1.73}, {"member": "e⁻ + AlH(iBu) → AlH + iBu⁻ (X = iBu, isobutyl)", "ωB97M-V": 1.6, "PBE0-D3(BJ)": 1.96, "r²SCAN-D4": 2.01, "B2GP-PLYP-D3(BJ)": 1.81, "CCSD(T)": 1.66}, {"member": "e⁻ + AlH(tBu) → AlH + tBu⁻ (X = tBu, tert-butyl)", "ωB97M-V": 1.41, "PBE0-D3(BJ)": 1.69, "r²SCAN-D4": 1.7, "B2GP-PLYP-D3(BJ)": 1.57, "CCSD(T)": 1.42}, {"member": "e⁻ + AlH(CF3) → AlH + CF3⁻ (X = CF3, trifluoromethyl)", "ωB97M-V": -0.03, "PBE0-D3(BJ)": 0.39, "r²SCAN-D4": 0.49, "B2GP-PLYP-D3(BJ)": 0.22, "CCSD(T)": 0.1}, {"member": "e⁻ + AlH(vinyl) → AlH + C2H3⁻ (X = vinyl, vinyl)", "ωB97M-V": 1.49, "PBE0-D3(BJ)": 1.89, "r²SCAN-D4": 1.99, "B2GP-PLYP-D3(BJ)": 1.78, "CCSD(T)": 1.63}, {"member": "e⁻ + AlHPh → AlH + Ph⁻ (X = Ph)", "ωB97M-V": 1.15, "PBE0-D3(BJ)": 1.57, "r²SCAN-D4": 1.66, "B2GP-PLYP-D3(BJ)": 1.45, "CCSD(T)": 1.29}, {"member": "e⁻ + AlH(SiH3) → AlH + SiH3⁻ (X = SiH3, silyl)", "ωB97M-V": -0.05, "PBE0-D3(BJ)": 0.36, "r²SCAN-D4": 0.46, "B2GP-PLYP-D3(BJ)": 0.31, "CCSD(T)": 0.12}, {"member": "e⁻ + AlH(SiMe3) → AlH + SiMe3⁻ (X = SiMe3, trimethylsilyl)", "ωB97M-V": 0.46, "PBE0-D3(BJ)": 0.92, "r²SCAN-D4": 1.0, "B2GP-PLYP-D3(BJ)": 0.76, "CCSD(T)": 0.58}, {"member": "e⁻ + AlHF → AlH + F⁻ (X = F)", "ωB97M-V": 1.78, "PBE0-D3(BJ)": 2.04, "r²SCAN-D4": 2.27, "B2GP-PLYP-D3(BJ)": 1.95, "CCSD(T)": 1.93}, {"member": "e⁻ + AlHCl → AlH + Cl⁻ (X = Cl)", "ωB97M-V": -0.06, "PBE0-D3(BJ)": 0.25, "r²SCAN-D4": 0.42, "B2GP-PLYP-D3(BJ)": 0.15, "CCSD(T)": 0.07}, {"member": "e⁻ + AlHBr → AlH + Br⁻ (X = Br)", "ωB97M-V": -0.46, "PBE0-D3(BJ)": -0.14, "r²SCAN-D4": 0.02, "B2GP-PLYP-D3(BJ)": -0.24, "CCSD(T)": -0.35}, {"member": "e⁻ + AlHI → AlH + I⁻ (X = I)", "ωB97M-V": -0.93, "PBE0-D3(BJ)": -0.58, "r²SCAN-D4": -0.45, "B2GP-PLYP-D3(BJ)": -0.66, "CCSD(T)": -0.83}, {"member": "e⁻ + AlH(NCO) → AlH + NCO⁻ (X = NCO, isocyanato)", "ωB97M-V": 0.16, "PBE0-D3(BJ)": 0.5, "r²SCAN-D4": 0.71, "B2GP-PLYP-D3(BJ)": 0.37, "CCSD(T)": 0.2}, {"member": "e⁻ + AlH(NH2) → AlH + NH2⁻ (X = NH2, amido)", "ωB97M-V": 2.25, "PBE0-D3(BJ)": 2.58, "r²SCAN-D4": 2.73, "B2GP-PLYP-D3(BJ)": 2.46, "CCSD(T)": 2.33}, {"member": "e⁻ + AlH(NHMe) → AlH + NHMe⁻ (X = NHMe, methylamido)", "ωB97M-V": 2.2, "PBE0-D3(BJ)": 2.52, "r²SCAN-D4": 2.65, "B2GP-PLYP-D3(BJ)": 2.45, "CCSD(T)": 2.32}, {"member": "e⁻ + AlH(NHtBu) → AlH + NHtBu⁻ (X = NHtBu, tert-butylamido)", "ωB97M-V": 1.9, "PBE0-D3(BJ)": 2.25, "r²SCAN-D4": 2.34, "B2GP-PLYP-D3(BJ)": 2.14, "CCSD(T)": 1.99}, {"member": "e⁻ + AlH(NMe2) → AlH + NMe2⁻ (X = NMe2, dimethylamido)", "ωB97M-V": 1.84, "PBE0-D3(BJ)": 2.12, "r²SCAN-D4": 2.22, "B2GP-PLYP-D3(BJ)": 2.09, "CCSD(T)": 2.0}, {"member": "e⁻ + AlH(NEtMe) → AlH + NEtMe⁻ (X = NEtMe, ethylmethylamido)", "ωB97M-V": 1.69, "PBE0-D3(BJ)": 2.0, "r²SCAN-D4": 2.09, "B2GP-PLYP-D3(BJ)": 1.94, "CCSD(T)": 1.84}, {"member": "e⁻ + AlH(NEt2) → AlH + NEt2⁻ (X = NEt2, diethylamido)", "ωB97M-V": 1.58, "PBE0-D3(BJ)": 1.89, "r²SCAN-D4": 1.97, "B2GP-PLYP-D3(BJ)": 1.83, "CCSD(T)": 1.72}, {"member": "e⁻ + AlH(NiPr2) → AlH + NiPr2⁻ (X = NiPr2, diisopropylamido)", "ωB97M-V": 1.5, "PBE0-D3(BJ)": 1.83, "r²SCAN-D4": 1.89, "B2GP-PLYP-D3(BJ)": 1.75, "CCSD(T)": 1.61}, {"member": "e⁻ + AlH(OH) → AlH + OH⁻ (X = OH, hydroxo)", "ωB97M-V": 2.16, "PBE0-D3(BJ)": 2.45, "r²SCAN-D4": 2.64, "B2GP-PLYP-D3(BJ)": 2.33, "CCSD(T)": 2.24}, {"member": "e⁻ + AlH(OMe) → AlH + OCH3⁻ (X = OMe, methoxo)", "ωB97M-V": 1.77, "PBE0-D3(BJ)": 2.0, "r²SCAN-D4": 2.17, "B2GP-PLYP-D3(BJ)": 2.0, "CCSD(T)": 1.9}, {"member": "e⁻ + AlH(OEt) → AlH + OEt⁻ (X = OEt, ethoxo)", "ωB97M-V": 1.67, "PBE0-D3(BJ)": 1.9, "r²SCAN-D4": 2.04, "B2GP-PLYP-D3(BJ)": 1.89, "CCSD(T)": 1.78}, {"member": "e⁻ + AlH(OiPr) → AlH + OiPr⁻ (X = OiPr, isopropoxo)", "ωB97M-V": 1.59, "PBE0-D3(BJ)": 1.83, "r²SCAN-D4": 1.97, "B2GP-PLYP-D3(BJ)": 1.81, "CCSD(T)": 1.7}, {"member": "e⁻ + AlH(OtBu) → AlH + OtBu⁻ (X = OtBu, tert-butoxo)", "ωB97M-V": 1.55, "PBE0-D3(BJ)": 1.82, "r²SCAN-D4": 1.95, "B2GP-PLYP-D3(BJ)": 1.78, "CCSD(T)": 1.65}, {"member": "e⁻ + AlH(OSiH3) → AlH + SiH3O⁻ (X = OSiH3, siloxo)", "ωB97M-V": 0.96, "PBE0-D3(BJ)": 1.22, "r²SCAN-D4": 1.37, "B2GP-PLYP-D3(BJ)": 1.22, "CCSD(T)": 1.08}, {"member": "e⁻ + AlH(OSiMe3) → AlH + OSiMe3⁻ (X = OSiMe3, trimethylsiloxo)", "ωB97M-V": 1.21, "PBE0-D3(BJ)": 1.52, "r²SCAN-D4": 1.66, "B2GP-PLYP-D3(BJ)": 1.45, "CCSD(T)": 1.28}, {"member": "e⁻ + AlH(SH) → AlH + SH⁻ (X = SH, sulfanyl)", "ωB97M-V": 0.22, "PBE0-D3(BJ)": 0.58, "r²SCAN-D4": 0.72, "B2GP-PLYP-D3(BJ)": 0.46, "CCSD(T)": 0.34}, {"member": "e⁻ + AlH(SMe) → AlH + SMe⁻ (X = SMe, methanethiolato)", "ωB97M-V": 0.43, "PBE0-D3(BJ)": 0.82, "r²SCAN-D4": 0.96, "B2GP-PLYP-D3(BJ)": 0.69, "CCSD(T)": 0.56}], "agreement": {"margin": 0.05, "all methods": {"on_each_member's_sign": {"agree": 31, "disagree": 1, "too_close_to_tell": 3}, "on_each_pair's_order": {"agree": 522, "disagree": 7, "too_close_to_tell": 66}}, "PBE0-D3(BJ) against ωB97M-V": {"on_each_member's_sign": {"agree": 32, "disagree": 1, "too_close_to_tell": 2}, "on_each_pair's_order": {"agree": 542, "disagree": 3, "too_close_to_tell": 50}, "mean_difference": 0.33, "mean_absolute_difference_as_percent_of_the_mean_size": 26.2, "mean_absolute_difference_in_changes_between_members_as_percent_of_their_mean_size": 7.0}, "r²SCAN-D4 against ωB97M-V": {"on_each_member's_sign": {"agree": 31, "disagree": 1, "too_close_to_tell": 3}, "on_each_pair's_order": {"agree": 546, "disagree": 0, "too_close_to_tell": 49}, "mean_difference": 0.446, "mean_absolute_difference_as_percent_of_the_mean_size": 35.3, "mean_absolute_difference_in_changes_between_members_as_percent_of_their_mean_size": 7.5}, "B2GP-PLYP-D3(BJ) against ωB97M-V": {"on_each_member's_sign": {"agree": 32, "disagree": 1, "too_close_to_tell": 2}, "on_each_pair's_order": {"agree": 548, "disagree": 0, "too_close_to_tell": 47}, "mean_difference": 0.235, "mean_absolute_difference_as_percent_of_the_mean_size": 18.6, "mean_absolute_difference_in_changes_between_members_as_percent_of_their_mean_size": 6.2}, "CCSD(T) against ωB97M-V": {"on_each_member's_sign": {"agree": 32, "disagree": 1, "too_close_to_tell": 2}, "on_each_pair's_order": {"agree": 548, "disagree": 0, "too_close_to_tell": 47}, "mean_difference": 0.103, "mean_absolute_difference_as_percent_of_the_mean_size": 8.2, "mean_absolute_difference_in_changes_between_members_as_percent_of_their_mean_size": 5.0}}}, {"quantity": "the threshold at 0 K of dissociative ionisation, in eV", "methods_and_checks": ["A threshold is the least energy that an electron has to bring for the parts at rest, with no barrier or resonance calculated, and a negative one means that the step gives out energy. Single points in PySCF, in a triple-zeta basis with diffuse functions (quadruple zeta for CCSD(T)), on ωB97X-D3(BJ) structures, with a shared spin–orbit shift and, unless the value is vertical, zero-point energy. A member may never have been made. Each ion has the lowest form that any start reached. Other isomers weren't searched for, and may lie lower. The check that follows covers only the members that are marked as within it. On 16 measured thresholds of dissociative ionisation (of halomethanes, three hydrides and three carbonyls), ωB97M-V is off by a mean of 0.25 eV (2.1%), which passes the limit of 3% that was set beforehand, as do its trends."], "members": [{"member": "e⁻ + AlCpH → AlH⁺ + Cp + 2 e⁻ (X = Cp)", "ωB97M-V": 10.22, "PBE0-D3(BJ)": 10.42, "r²SCAN-D4": 10.4, "B2GP-PLYP-D3(BJ)": 10.26, "CCSD(T)": 10.37}, {"member": "e⁻ + AlH2 → AlH⁺ + H + 2 e⁻ (X = H)", "ωB97M-V": 10.12, "PBE0-D3(BJ)": 10.23, "r²SCAN-D4": 10.32, "B2GP-PLYP-D3(BJ)": 10.15, "CCSD(T)": 10.32}, {"member": "e⁻ + AlHMe → AlH⁺ + CH3 + 2 e⁻ (X = Me)", "ωB97M-V": 10.04, "PBE0-D3(BJ)": 10.19, "r²SCAN-D4": 10.11, "B2GP-PLYP-D3(BJ)": 10.05, "CCSD(T)": 10.2}, {"member": "e⁻ + AlHEt → AlH⁺ + C2H5 + 2 e⁻ (X = Et)", "ωB97M-V": 9.79, "PBE0-D3(BJ)": 9.93, "r²SCAN-D4": 9.84, "B2GP-PLYP-D3(BJ)": 9.82, "CCSD(T)": 9.97}, {"member": "e⁻ + AlH(nPr) → AlH⁺ + nPr + 2 e⁻ (X = nPr, propyl)", "ωB97M-V": 9.82, "PBE0-D3(BJ)": 9.97, "r²SCAN-D4": 9.88, "B2GP-PLYP-D3(BJ)": 9.86, "CCSD(T)": 10.01}, {"member": "e⁻ + AlH(iPr) → AlH⁺ + iPr + 2 e⁻ (X = iPr, isopropyl)", "ωB97M-V": 9.58, "PBE0-D3(BJ)": 9.71, "r²SCAN-D4": 9.62, "B2GP-PLYP-D3(BJ)": 9.63, "CCSD(T)": 9.78}, {"member": "e⁻ + AlH(nBu) → AlH⁺ + nBu + 2 e⁻ (X = nBu, butyl)", "ωB97M-V": 9.85, "PBE0-D3(BJ)": 10.01, "r²SCAN-D4": 9.92, "B2GP-PLYP-D3(BJ)": 9.88, "CCSD(T)": 10.03}, {"member": "e⁻ + AlH(iBu) → AlH⁺ + iBu + 2 e⁻ (X = iBu, isobutyl)", "ωB97M-V": 9.86, "PBE0-D3(BJ)": 10.02, "r²SCAN-D4": 9.93, "B2GP-PLYP-D3(BJ)": 9.91, "CCSD(T)": 10.05}, {"member": "e⁻ + AlH(tBu) → AlH⁺ + tBu + 2 e⁻ (X = tBu, tert-butyl)", "ωB97M-V": 9.47, "PBE0-D3(BJ)": 9.57, "r²SCAN-D4": 9.48, "B2GP-PLYP-D3(BJ)": 9.54, "CCSD(T)": 9.7}, {"member": "e⁻ + AlH(CF3) → AlH⁺ + CF3 + 2 e⁻ (X = CF3, trifluoromethyl)", "ωB97M-V": 10.01, "PBE0-D3(BJ)": 10.02, "r²SCAN-D4": 10.01, "B2GP-PLYP-D3(BJ)": 9.98, "CCSD(T)": 10.15}, {"member": "e⁻ + AlH(vinyl) → AlH⁺ + C2H3 + 2 e⁻ (X = vinyl, vinyl)", "ωB97M-V": 10.4, "PBE0-D3(BJ)": 10.54, "r²SCAN-D4": 10.46, "B2GP-PLYP-D3(BJ)": 10.49, "CCSD(T)": 10.58}, {"member": "e⁻ + AlHPh → AlH⁺ + Ph + 2 e⁻ (X = Ph)", "ωB97M-V": 10.47, "PBE0-D3(BJ)": 10.61, "r²SCAN-D4": 10.53, "B2GP-PLYP-D3(BJ)": 10.62, "CCSD(T)": 10.69}, {"member": "e⁻ + AlH(SiH3) → AlH⁺ + SiH3 + 2 e⁻ (X = SiH3, silyl)", "ωB97M-V": 9.59, "PBE0-D3(BJ)": 9.81, "r²SCAN-D4": 9.74, "B2GP-PLYP-D3(BJ)": 9.66, "CCSD(T)": 9.78}, {"member": "e⁻ + AlH(SiMe3) → AlH⁺ + SiMe3 + 2 e⁻ (X = SiMe3, trimethylsilyl)", "ωB97M-V": 9.58, "PBE0-D3(BJ)": 9.77, "r²SCAN-D4": 9.69, "B2GP-PLYP-D3(BJ)": 9.64, "CCSD(T)": 9.78}, {"member": "e⁻ + AlHF → AlH⁺ + F + 2 e⁻ (X = F)", "ωB97M-V": 13.32, "PBE0-D3(BJ)": 13.39, "r²SCAN-D4": 13.57, "B2GP-PLYP-D3(BJ)": 13.41, "CCSD(T)": 13.56}, {"member": "e⁻ + AlHCl → AlH⁺ + Cl + 2 e⁻ (X = Cl)", "ωB97M-V": 11.73, "PBE0-D3(BJ)": 11.89, "r²SCAN-D4": 12.0, "B2GP-PLYP-D3(BJ)": 11.76, "CCSD(T)": 11.88}, {"member": "e⁻ + AlHBr → AlH⁺ + Br + 2 e⁻ (X = Br)", "ωB97M-V": 10.98, "PBE0-D3(BJ)": 11.25, "r²SCAN-D4": 11.36, "B2GP-PLYP-D3(BJ)": 11.11, "CCSD(T)": 11.19}, {"member": "e⁻ + AlHI → AlH⁺ + I + 2 e⁻ (X = I)", "ωB97M-V": 10.19, "PBE0-D3(BJ)": 10.52, "r²SCAN-D4": 10.57, "B2GP-PLYP-D3(BJ)": 10.36, "CCSD(T)": 10.4}, {"member": "e⁻ + AlH(NCO) → AlH⁺ + NCO + 2 e⁻ (X = NCO, isocyanato)", "ωB97M-V": 11.84, "PBE0-D3(BJ)": 12.04, "r²SCAN-D4": 12.07, "B2GP-PLYP-D3(BJ)": 12.07, "CCSD(T)": 12.07}, {"member": "e⁻ + AlH(NH2) → AlH⁺ + NH2 + 2 e⁻ (X = NH2, amido)", "ωB97M-V": 11.12, "PBE0-D3(BJ)": 11.25, "r²SCAN-D4": 11.27, "B2GP-PLYP-D3(BJ)": 11.21, "CCSD(T)": 11.34}, {"member": "e⁻ + AlH(NHMe) → AlH⁺ + NHMe + 2 e⁻ (X = NHMe, methylamido)", "ωB97M-V": 10.79, "PBE0-D3(BJ)": 10.92, "r²SCAN-D4": 10.91, "B2GP-PLYP-D3(BJ)": 10.91, "CCSD(T)": 11.05}, {"member": "e⁻ + AlH(NHtBu) → AlH⁺ + NHtBu + 2 e⁻ (X = NHtBu, tert-butylamido)", "ωB97M-V": 10.84, "PBE0-D3(BJ)": 10.98, "r²SCAN-D4": 10.98, "B2GP-PLYP-D3(BJ)": 10.98, "CCSD(T)": 11.09}, {"member": "e⁻ + AlH(NMe2) → AlH⁺ + NMe2 + 2 e⁻ (X = NMe2, dimethylamido)", "ωB97M-V": 10.51, "PBE0-D3(BJ)": 10.64, "r²SCAN-D4": 10.63, "B2GP-PLYP-D3(BJ)": 10.66, "CCSD(T)": 10.8}, {"member": "e⁻ + AlH(NEtMe) → AlH⁺ + NEtMe + 2 e⁻ (X = NEtMe, ethylmethylamido)", "ωB97M-V": 10.46, "PBE0-D3(BJ)": 10.62, "r²SCAN-D4": 10.61, "B2GP-PLYP-D3(BJ)": 10.61, "CCSD(T)": 10.75}, {"member": "e⁻ + AlH(NEt2) → AlH⁺ + NEt2 + 2 e⁻ (X = NEt2, diethylamido)", "ωB97M-V": 10.44, "PBE0-D3(BJ)": 10.6, "r²SCAN-D4": 10.58, "B2GP-PLYP-D3(BJ)": 10.61, "CCSD(T)": 10.74}, {"member": "e⁻ + AlH(NiPr2) → AlH⁺ + NiPr2 + 2 e⁻ (X = NiPr2, diisopropylamido)", "ωB97M-V": 10.44, "PBE0-D3(BJ)": 10.59, "r²SCAN-D4": 10.56, "B2GP-PLYP-D3(BJ)": 10.59, "CCSD(T)": 10.71}, {"member": "e⁻ + AlH(OH) → AlH⁺ + OH + 2 e⁻ (X = OH, hydroxo)", "ωB97M-V": 12.07, "PBE0-D3(BJ)": 12.16, "r²SCAN-D4": 12.27, "B2GP-PLYP-D3(BJ)": 12.17, "CCSD(T)": 12.3}, {"member": "e⁻ + AlH(OMe) → AlH⁺ + OCH3 + 2 e⁻ (X = OMe, methoxo)", "ωB97M-V": 11.44, "PBE0-D3(BJ)": 11.51, "r²SCAN-D4": 11.57, "B2GP-PLYP-D3(BJ)": 11.61, "CCSD(T)": 11.73}, {"member": "e⁻ + AlH(OEt) → AlH⁺ + OEt + 2 e⁻ (X = OEt, ethoxo)", "note": "OEt keeps 1 imaginary mode, of up to 64i cm⁻¹, which pushing the atoms that way didn't remove.", "ωB97M-V": 11.41, "PBE0-D3(BJ)": 11.49, "r²SCAN-D4": 11.55, "B2GP-PLYP-D3(BJ)": 11.6, "CCSD(T)": 11.73}, {"member": "e⁻ + AlH(OiPr) → AlH⁺ + OiPr + 2 e⁻ (X = OiPr, isopropoxo)", "ωB97M-V": 11.51, "PBE0-D3(BJ)": 11.59, "r²SCAN-D4": 11.65, "B2GP-PLYP-D3(BJ)": 11.69, "CCSD(T)": 11.81}, {"member": "e⁻ + AlH(OtBu) → AlH⁺ + OtBu + 2 e⁻ (X = OtBu, tert-butoxo)", "ωB97M-V": 11.53, "PBE0-D3(BJ)": 11.61, "r²SCAN-D4": 11.67, "B2GP-PLYP-D3(BJ)": 11.72, "CCSD(T)": 11.82}, {"member": "e⁻ + AlH(OSiH3) → AlH⁺ + SiH3O + 2 e⁻ (X = OSiH3, siloxo)", "ωB97M-V": 12.33, "PBE0-D3(BJ)": 12.4, "r²SCAN-D4": 12.46, "B2GP-PLYP-D3(BJ)": 12.54, "CCSD(T)": 12.64}, {"member": "e⁻ + AlH(OSiMe3) → AlH⁺ + OSiMe3 + 2 e⁻ (X = OSiMe3, trimethylsiloxo)", "ωB97M-V": 12.31, "PBE0-D3(BJ)": 12.38, "r²SCAN-D4": 12.44, "B2GP-PLYP-D3(BJ)": 12.52, "CCSD(T)": 12.62}, {"member": "e⁻ + AlH(SH) → AlH⁺ + SH + 2 e⁻ (X = SH, sulfanyl)", "ωB97M-V": 10.69, "PBE0-D3(BJ)": 10.9, "r²SCAN-D4": 10.94, "B2GP-PLYP-D3(BJ)": 10.75, "CCSD(T)": 10.87}, {"member": "e⁻ + AlH(SMe) → AlH⁺ + SMe + 2 e⁻ (X = SMe, methanethiolato)", "ωB97M-V": 10.43, "PBE0-D3(BJ)": 10.64, "r²SCAN-D4": 10.67, "B2GP-PLYP-D3(BJ)": 10.52, "CCSD(T)": 10.65}], "agreement": {"margin": 0.05, "all methods": {"on_each_member's_sign": {"agree": 35, "disagree": 0}, "on_each_pair's_order": {"agree": 550, "disagree": 6, "too_close_to_tell": 39}}, "PBE0-D3(BJ) against ωB97M-V": {"on_each_member's_sign": {"agree": 35, "disagree": 0}, "on_each_pair's_order": {"agree": 557, "disagree": 0, "too_close_to_tell": 38}, "mean_difference": 0.143, "mean_absolute_difference_as_percent_of_the_mean_size": 1.3, "mean_absolute_difference_in_changes_between_members_as_percent_of_their_mean_size": 6.6}, "r²SCAN-D4 against ωB97M-V": {"on_each_member's_sign": {"agree": 35, "disagree": 0}, "on_each_pair's_order": {"agree": 557, "disagree": 2, "too_close_to_tell": 36}, "mean_difference": 0.145, "mean_absolute_difference_as_percent_of_the_mean_size": 1.4, "mean_absolute_difference_in_changes_between_members_as_percent_of_their_mean_size": 9.4}, "B2GP-PLYP-D3(BJ) against ωB97M-V": {"on_each_member's_sign": {"agree": 35, "disagree": 0}, "on_each_pair's_order": {"agree": 565, "disagree": 0, "too_close_to_tell": 30}, "mean_difference": 0.106, "mean_absolute_difference_as_percent_of_the_mean_size": 1.0, "mean_absolute_difference_in_changes_between_members_as_percent_of_their_mean_size": 7.4}, "CCSD(T) against ωB97M-V": {"on_each_member's_sign": {"agree": 35, "disagree": 0}, "on_each_pair's_order": {"agree": 566, "disagree": 0, "too_close_to_tell": 29}, "mean_difference": 0.228, "mean_absolute_difference_as_percent_of_the_mean_size": 2.1, "mean_absolute_difference_in_changes_between_members_as_percent_of_their_mean_size": 5.8}}}, {"quantity": "the threshold at 0 K of dissociative attachment, with the electron on what remains, in eV", "methods_and_checks": ["A threshold is the least energy that an electron has to bring for the parts at rest, with no barrier or resonance calculated, and a negative one means that the step gives out energy. Single points in PySCF, in a triple-zeta basis with diffuse functions (quadruple zeta for CCSD(T)), on ωB97X-D3(BJ) structures, with a shared spin–orbit shift and, unless the value is vertical, zero-point energy. A member may never have been made. Each ion has the lowest form that any start reached. Other isomers weren't searched for, and may lie lower. Thresholds of attachment aren't checked against measurements."], "members": [{"member": "e⁻ + AlCpH → AlH⁻ + Cp (X = Cp)", "ωB97M-V": 1.97, "PBE0-D3(BJ)": 1.97, "r²SCAN-D4": 1.96, "B2GP-PLYP-D3(BJ)": 2.04, "CCSD(T)": 1.88}, {"member": "e⁻ + AlH2 → AlH⁻ + H (X = H)", "ωB97M-V": 1.87, "PBE0-D3(BJ)": 1.78, "r²SCAN-D4": 1.89, "B2GP-PLYP-D3(BJ)": 1.93, "CCSD(T)": 1.82}, {"member": "e⁻ + AlHMe → AlH⁻ + CH3 (X = Me)", "ωB97M-V": 1.79, "PBE0-D3(BJ)": 1.74, "r²SCAN-D4": 1.68, "B2GP-PLYP-D3(BJ)": 1.83, "CCSD(T)": 1.7}, {"member": "e⁻ + AlHEt → AlH⁻ + C2H5 (X = Et)", "ωB97M-V": 1.53, "PBE0-D3(BJ)": 1.48, "r²SCAN-D4": 1.4, "B2GP-PLYP-D3(BJ)": 1.6, "CCSD(T)": 1.48}, {"member": "e⁻ + AlH(nPr) → AlH⁻ + nPr (X = nPr, propyl)", "ωB97M-V": 1.57, "PBE0-D3(BJ)": 1.51, "r²SCAN-D4": 1.45, "B2GP-PLYP-D3(BJ)": 1.64, "CCSD(T)": 1.51}, {"member": "e⁻ + AlH(iPr) → AlH⁻ + iPr (X = iPr, isopropyl)", "ωB97M-V": 1.33, "PBE0-D3(BJ)": 1.25, "r²SCAN-D4": 1.18, "B2GP-PLYP-D3(BJ)": 1.41, "CCSD(T)": 1.29}, {"member": "e⁻ + AlH(nBu) → AlH⁻ + nBu (X = nBu, butyl)", "ωB97M-V": 1.59, "PBE0-D3(BJ)": 1.56, "r²SCAN-D4": 1.49, "B2GP-PLYP-D3(BJ)": 1.65, "CCSD(T)": 1.53}, {"member": "e⁻ + AlH(iBu) → AlH⁻ + iBu (X = iBu, isobutyl)", "ωB97M-V": 1.61, "PBE0-D3(BJ)": 1.57, "r²SCAN-D4": 1.5, "B2GP-PLYP-D3(BJ)": 1.69, "CCSD(T)": 1.56}, {"member": "e⁻ + AlH(tBu) → AlH⁻ + tBu (X = tBu, tert-butyl)", "ωB97M-V": 1.22, "PBE0-D3(BJ)": 1.12, "r²SCAN-D4": 1.05, "B2GP-PLYP-D3(BJ)": 1.31, "CCSD(T)": 1.21}, {"member": "e⁻ + AlH(CF3) → AlH⁻ + CF3 (X = CF3, trifluoromethyl)", "ωB97M-V": 1.75, "PBE0-D3(BJ)": 1.56, "r²SCAN-D4": 1.57, "B2GP-PLYP-D3(BJ)": 1.76, "CCSD(T)": 1.66}, {"member": "e⁻ + AlH(vinyl) → AlH⁻ + C2H3 (X = vinyl, vinyl)", "ωB97M-V": 2.14, "PBE0-D3(BJ)": 2.09, "r²SCAN-D4": 2.03, "B2GP-PLYP-D3(BJ)": 2.27, "CCSD(T)": 2.09}, {"member": "e⁻ + AlHPh → AlH⁻ + Ph (X = Ph)", "ωB97M-V": 2.22, "PBE0-D3(BJ)": 2.16, "r²SCAN-D4": 2.09, "B2GP-PLYP-D3(BJ)": 2.39, "CCSD(T)": 2.2}, {"member": "e⁻ + AlH(SiH3) → AlH⁻ + SiH3 (X = SiH3, silyl)", "ωB97M-V": 1.34, "PBE0-D3(BJ)": 1.35, "r²SCAN-D4": 1.3, "B2GP-PLYP-D3(BJ)": 1.44, "CCSD(T)": 1.29}, {"member": "e⁻ + AlH(SiMe3) → AlH⁻ + SiMe3 (X = SiMe3, trimethylsilyl)", "ωB97M-V": 1.33, "PBE0-D3(BJ)": 1.31, "r²SCAN-D4": 1.26, "B2GP-PLYP-D3(BJ)": 1.42, "CCSD(T)": 1.29}, {"member": "e⁻ + AlHF → AlH⁻ + F (X = F)", "ωB97M-V": 5.06, "PBE0-D3(BJ)": 4.93, "r²SCAN-D4": 5.13, "B2GP-PLYP-D3(BJ)": 5.19, "CCSD(T)": 5.07}, {"member": "e⁻ + AlHCl → AlH⁻ + Cl (X = Cl)", "ωB97M-V": 3.47, "PBE0-D3(BJ)": 3.44, "r²SCAN-D4": 3.57, "B2GP-PLYP-D3(BJ)": 3.54, "CCSD(T)": 3.39}, {"member": "e⁻ + AlHBr → AlH⁻ + Br (X = Br)", "ωB97M-V": 2.72, "PBE0-D3(BJ)": 2.8, "r²SCAN-D4": 2.92, "B2GP-PLYP-D3(BJ)": 2.88, "CCSD(T)": 2.7}, {"member": "e⁻ + AlHI → AlH⁻ + I (X = I)", "ωB97M-V": 1.94, "PBE0-D3(BJ)": 2.06, "r²SCAN-D4": 2.13, "B2GP-PLYP-D3(BJ)": 2.14, "CCSD(T)": 1.91}, {"member": "e⁻ + AlH(NCO) → AlH⁻ + NCO (X = NCO, isocyanato)", "ωB97M-V": 3.59, "PBE0-D3(BJ)": 3.59, "r²SCAN-D4": 3.63, "B2GP-PLYP-D3(BJ)": 3.85, "CCSD(T)": 3.58}, {"member": "e⁻ + AlH(NH2) → AlH⁻ + NH2 (X = NH2, amido)", "ωB97M-V": 2.87, "PBE0-D3(BJ)": 2.8, "r²SCAN-D4": 2.83, "B2GP-PLYP-D3(BJ)": 2.99, "CCSD(T)": 2.84}, {"member": "e⁻ + AlH(NHMe) → AlH⁻ + NHMe (X = NHMe, methylamido)", "ωB97M-V": 2.53, "PBE0-D3(BJ)": 2.46, "r²SCAN-D4": 2.48, "B2GP-PLYP-D3(BJ)": 2.69, "CCSD(T)": 2.55}, {"member": "e⁻ + AlH(NHtBu) → AlH⁻ + NHtBu (X = NHtBu, tert-butylamido)", "ωB97M-V": 2.59, "PBE0-D3(BJ)": 2.53, "r²SCAN-D4": 2.55, "B2GP-PLYP-D3(BJ)": 2.75, "CCSD(T)": 2.6}, {"member": "e⁻ + AlH(NMe2) → AlH⁻ + NMe2 (X = NMe2, dimethylamido)", "ωB97M-V": 2.25, "PBE0-D3(BJ)": 2.19, "r²SCAN-D4": 2.2, "B2GP-PLYP-D3(BJ)": 2.44, "CCSD(T)": 2.31}, {"member": "e⁻ + AlH(NEtMe) → AlH⁻ + NEtMe (X = NEtMe, ethylmethylamido)", "ωB97M-V": 2.21, "PBE0-D3(BJ)": 2.16, "r²SCAN-D4": 2.17, "B2GP-PLYP-D3(BJ)": 2.39, "CCSD(T)": 2.26}, {"member": "e⁻ + AlH(NEt2) → AlH⁻ + NEt2 (X = NEt2, diethylamido)", "ωB97M-V": 2.19, "PBE0-D3(BJ)": 2.14, "r²SCAN-D4": 2.15, "B2GP-PLYP-D3(BJ)": 2.38, "CCSD(T)": 2.25}, {"member": "e⁻ + AlH(NiPr2) → AlH⁻ + NiPr2 (X = NiPr2, diisopropylamido)", "ωB97M-V": 2.19, "PBE0-D3(BJ)": 2.13, "r²SCAN-D4": 2.12, "B2GP-PLYP-D3(BJ)": 2.37, "CCSD(T)": 2.22}, {"member": "e⁻ + AlH(OH) → AlH⁻ + OH (X = OH, hydroxo)", "ωB97M-V": 3.81, "PBE0-D3(BJ)": 3.7, "r²SCAN-D4": 3.83, "B2GP-PLYP-D3(BJ)": 3.95, "CCSD(T)": 3.81}, {"member": "e⁻ + AlH(OMe) → AlH⁻ + OCH3 (X = OMe, methoxo)", "ωB97M-V": 3.18, "PBE0-D3(BJ)": 3.05, "r²SCAN-D4": 3.14, "B2GP-PLYP-D3(BJ)": 3.38, "CCSD(T)": 3.24}, {"member": "e⁻ + AlH(OEt) → AlH⁻ + OEt (X = OEt, ethoxo)", "note": "OEt keeps 1 imaginary mode, of up to 64i cm⁻¹, which pushing the atoms that way didn't remove.", "ωB97M-V": 3.16, "PBE0-D3(BJ)": 3.03, "r²SCAN-D4": 3.11, "B2GP-PLYP-D3(BJ)": 3.38, "CCSD(T)": 3.23}, {"member": "e⁻ + AlH(OiPr) → AlH⁻ + OiPr (X = OiPr, isopropoxo)", "ωB97M-V": 3.26, "PBE0-D3(BJ)": 3.13, "r²SCAN-D4": 3.21, "B2GP-PLYP-D3(BJ)": 3.47, "CCSD(T)": 3.32}, {"member": "e⁻ + AlH(OtBu) → AlH⁻ + OtBu (X = OtBu, tert-butoxo)", "ωB97M-V": 3.28, "PBE0-D3(BJ)": 3.16, "r²SCAN-D4": 3.24, "B2GP-PLYP-D3(BJ)": 3.49, "CCSD(T)": 3.33}, {"member": "e⁻ + AlH(OSiH3) → AlH⁻ + SiH3O (X = OSiH3, siloxo)", "ωB97M-V": 4.07, "PBE0-D3(BJ)": 3.95, "r²SCAN-D4": 4.03, "B2GP-PLYP-D3(BJ)": 4.31, "CCSD(T)": 4.14}, {"member": "e⁻ + AlH(OSiMe3) → AlH⁻ + OSiMe3 (X = OSiMe3, trimethylsiloxo)", "ωB97M-V": 4.05, "PBE0-D3(BJ)": 3.93, "r²SCAN-D4": 4.0, "B2GP-PLYP-D3(BJ)": 4.29, "CCSD(T)": 4.13}, {"member": "e⁻ + AlH(SH) → AlH⁻ + SH (X = SH, sulfanyl)", "ωB97M-V": 2.43, "PBE0-D3(BJ)": 2.44, "r²SCAN-D4": 2.51, "B2GP-PLYP-D3(BJ)": 2.53, "CCSD(T)": 2.38}, {"member": "e⁻ + AlH(SMe) → AlH⁻ + SMe (X = SMe, methanethiolato)", "ωB97M-V": 2.18, "PBE0-D3(BJ)": 2.18, "r²SCAN-D4": 2.24, "B2GP-PLYP-D3(BJ)": 2.3, "CCSD(T)": 2.16}], "agreement": {"margin": 0.05, "all methods": {"on_each_member's_sign": {"agree": 35, "disagree": 0}, "on_each_pair's_order": {"agree": 551, "disagree": 6, "too_close_to_tell": 38}}, "PBE0-D3(BJ) against ωB97M-V": {"on_each_member's_sign": {"agree": 35, "disagree": 0}, "on_each_pair's_order": {"agree": 559, "disagree": 0, "too_close_to_tell": 36}, "mean_difference": -0.0583, "mean_absolute_difference_as_percent_of_the_mean_size": 2.9, "mean_absolute_difference_in_changes_between_members_as_percent_of_their_mean_size": 6.5}, "r²SCAN-D4 against ωB97M-V": {"on_each_member's_sign": {"agree": 35, "disagree": 0}, "on_each_pair's_order": {"agree": 558, "disagree": 2, "too_close_to_tell": 35}, "mean_difference": -0.0357, "mean_absolute_difference_as_percent_of_the_mean_size": 3.3, "mean_absolute_difference_in_changes_between_members_as_percent_of_their_mean_size": 9.4}, "B2GP-PLYP-D3(BJ) against ωB97M-V": {"on_each_member's_sign": {"agree": 35, "disagree": 0}, "on_each_pair's_order": {"agree": 566, "disagree": 0, "too_close_to_tell": 29}, "mean_difference": 0.137, "mean_absolute_difference_as_percent_of_the_mean_size": 5.6, "mean_absolute_difference_in_changes_between_members_as_percent_of_their_mean_size": 7.2}, "CCSD(T) against ωB97M-V": {"on_each_member's_sign": {"agree": 35, "disagree": 0}, "on_each_pair's_order": {"agree": 566, "disagree": 0, "too_close_to_tell": 29}, "mean_difference": -0.0103, "mean_absolute_difference_as_percent_of_the_mean_size": 1.9, "mean_absolute_difference_in_changes_between_members_as_percent_of_their_mean_size": 5.8}}}]}